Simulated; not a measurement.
{"formula": "Ti2NbP", "space_group": "Pnma", "property": "optical response and colour of a metal", "method": {"name": "r²SCAN", "program": "dft", "known_error": "In our tests on 21 metals, its reflectance near 633 nm missed the measured one by 4 percentage points in the median, but by 19 to 28 in copper, TiN and AuAl₂, and in an earlier test by 38 in VN."}, "notes": ["The spectrum is that of independent particles, without local fields or spin–orbit coupling. The free electrons' damping isn't calculated, but taken as 0.1 eV. The transitions between bands are smeared by 0.1 eV, and their lifetimes, which would smooth peaks and dips, are left out.", "A reflectance is a flat surface's at normal incidence, and the colour is that of its mirror reflection in daylight. They and ε are means over polarisations. The film is free-standing and has that mean ε, and the sunlight is AM1.5G. The sphere is far smaller than the wavelength, and a value for a range is a mean over photon energy.", "The lowest plasmon is taken as the first energy at which ε₁ rises through zero with an ε₂ under 2, or under 5 if that zero is sharp. The strongest peak of energy loss can lie far higher. Over 8 eV ε₁ often grazes zero, so the plasmon can be many eV wide, and another zero could have counted. Its energy hasn't been tested against measurement."], "values": {"unscreened_plasma_energy_of_free_electrons_eV": 2.4, "polarisation_of_plasmon_and_onset": "none, as they are those of the mean ε", "lowest_plasmon_eV": 19.71, "interband_onset_eV": null, "reflectance_percent": {"450 nm": 56, "550 nm": 55, "633 nm": 56, "650 nm": 57}, "permittivity_at_633_nm": {"ε1": 2.4, "ε2": 26}, "interband_ε2": {"0.5 eV": 74, "0.75 eV": 58, "1 eV": 40, "1.25 eV": 32, "1.5 eV": 30, "2 eV": 25, "3 eV": 17, "5 eV": 9.1}, "colour_CIELAB": {"L*": 79, "a*": 1, "b*": 0, "C*": 1}, "sunlight_absorbed_by_an_opaque_piece_percent": 42, "daylight_through_a_10_nm_film_percent": 18, "width_of_hyperbolic_range_eV": 0.0, "absorption_of_a_small_sphere_in_water_um2_per_um3": {"400 to 700 nm": 12, "700 to 1350 nm": 4.2}, "mean_interband_ε2_from_800_to_2500_nm": 45}, "structure": {"cell": {"a": 6.372, "b": 7.698, "c": 5.099}, "sites": [["Ti", "8d", 0.1908, 0.0428, 0.1309], ["Nb", "4c", 0.0228, 0.25, 0.6119], ["P", "4c", 0.3947, 0.25, 0.4048]], "relaxed_in": "r²SCAN", "starting_structure": "a calculated one from the Alexandria database"}, "ground_state": {"method": "r²SCAN", "program": "dft", "energy_above_hull_meV_per_atom": 16, "magnetic_order": "none"}, "notes_on_the_results": {"notes": ["The mean ε₁ first rises through zero at 0.29 eV, but with an ε₂ of 113 that is too damped to count as a plasmon. The lowest zero that is sharp, or has little loss, is the plasmon at 19.71 eV.", "The mean ε₂ of the transitions between bands is already over 1 at 0.3 eV, the lowest energy that is looked at, so no onset is given. A clear window, in which it stays under 1 just above the plasmon, is looked for only where the plasmon lies under 5 eV.", "The absorption of a small sphere of it in water has no strong, clear peak between 0.5 and 5 eV, but rises to 56 μm² per μm³ by 5 eV. The sphere's plasmon needs ε₁ near −3.5 and a small ε₂.", "From 3.75 eV to 4.40 eV, ε₁ is negative for one polarisation and positive for another, and that is the widest of several such stretches. But to count as hyperbolic it has to be larger in size than ε₂ in both, and no such range is 0.05 eV wide. Within that stretch it comes nearest at 4.08 eV, where ε is −1.2 + 13i along a, −0.58 + 13i along b and 1.1 + 11i along c.", "The remaining notes are on the crystal's structure and ground state.", "The crystal lies 16 meV per atom above another structure of this formula, one built by analogy with a form of HfTi₂P, in space group Cmcm."]}, "run_times": {"this_property": ["r²SCAN single point with independent-particle optics (16 atoms, 240 k-points, 120-point k-mesh for the optics, 222 bands, k·p interpolation between the k-points): 2.5 min on 4 vCPUs (AMD EPYC)."]}}